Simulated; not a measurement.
{"property": "core-level binding energies and their shifts (XPS)", "surface": "α-cristobalite SiO₂(101) with 4.9 single silanols per nm²", "species": "GaMe2Cl (chlorodimethylgallium), adsorbed whole. Its Ga is bonded to 1 O of the surface. It accepts 2 hydrogen bonds.", "structure_from": "r²SCAN+rVV10 in our DFT code relaxed it, after a search with a learned potential. It's the lowest structure found in which the adsorbate stays whole, and its reactions, which may lead lower, weren't searched for. In that functional it lies at -1.14 eV from the clean slab and the free adsorbate.", "series": ["Core levels after adsorption of compounds of Ga on α-cristobalite SiO₂(101) with 4.9 single silanols per nm², changing the ligands", "Core levels after adsorption of the compounds MMe2Cl on α-cristobalite SiO₂(101) with 4.9 single silanols per nm², changing the central atom M", "Core levels after adsorption of GaMe2Cl on the metals, nitrides and oxides that meet in selective deposition, changing the surface"], "slab": "The slab was cut from the bulk crystal, with two sheets of tetrahedra. Its lowest layers are held at the bulk's places, and their cut bonds are capped with H. Its top was annealed with the learned potential PET-MAD-S 1.6, and r²SCAN+rVV10 then chose among several forms. Here its cell has 64 O, 32 Si, 22 H, Ga, 2 C and Cl in all, on 1.63 nm², which makes 0.61 of the added species per nm².", "definition": "A binding energy is the energy that takes one electron out of that atom's core shell, with the other electrons relaxed and the nuclei held, as in the main line of an X-ray photoelectron spectrum (XPS). It counts from the clean face's vacuum level, with the substrate's own lines held where they are on the clean face, as spectra are aligned in practice. A measured spectrum counts from the sample's Fermi level, and so lies several eV lower, so it's the distances between the lines here, the substrate's included, that compare with one. A shift is this line less the other, so that a positive one is a higher binding energy. Its initial-state part is the change in the depth of the shell's Kohn–Sham level without a hole, and its final-state part is the rest, which is negative where the hole is better screened. Satellites, multiplets and vibrations are left out.", "method": "Plane-wave PAW DFT in VASP 6.6.1, in r²SCAN, HSE06 and PBEsol, all on that one structure, with a cutoff of 450 eV, real-space projectors, Gaussian smearing of 0.05 eV, the Γ point, and the Coulomb kernel cut off across the vacuum. The PAW files are O, Si_GW, H, Ga_d, C and Cl_GW. Each energy is the difference of two self-consistent total energies, with and without the hole (ΔSCF). The hole is spherical and has no spin, and the rest of the core is frozen. The runs have no spin. The electron leaves the slab. Our own classical correction turns the thin slab, with a hole in every cell, into a thick solid with one hole. It treats the hole as a charge in a layered dielectric (after Komsa and Pasquarello, Phys. Rev. Lett. 110, 095505, 2013), whose permittivity is the slab's own answer to a field in r²SCAN. With a hole the bands' fillings are held, with few or no empty bands, so VASP's warnings of too few bands and of their order are expected. The energy is minimised until a step gains under 3 meV, or for at most 16 steps (twice, if those still gain over 30), in PBEsol from the ground state's orbitals, and then in each other functional from the last one's. That aims at the state which grows out of the ground state, though where the hole pulls an empty level down, electrons can drift into it. Charges are Bader's, from critic2, and count the hole's own. They're only a rough guide to a shift, since a hole makes its atom's basin swell, and the border between two atoms of one element moves easily. So a species' gain of Bader electrons overstates what the hole draws from the slab, most of all where its atom is bonded to the surface. A bond here is a distance within about 0.4 Å of the sum of two covalent radii.", "scale": "The calculation gives only differences, so each functional is made to match one measured line of each element, which no shift depends on: Ga 2p3/2 at 1116.4 eV from the Fermi level in gallium (as given by the X-Ray Data Booklet), with HSE06 made to match r²SCAN on GaMe3 gas instead; Cl 2p3/2 at 207.39 eV in HCl gas (as given by Beach, 1985); C 1s at 290.84 eV in CH4 gas (as given by Wang and Chong, 2025); O 1s at 539.9 eV in H2O gas (as given by Ozaki et al., 2016); Si 2p3/2 at 107.1 eV in SiH4 gas (our estimate from the 107.3 eV that Ozaki et al., 2016 give for Si 2p, which we take for the doublet's centre). ", "known_errors": "Our lab check was on OH, water and small molecules on oxides, half of them on TiO₂. r²SCAN missed 14 measured shifts between two lines of one element in one sample by 0.30 eV on average, or 11% of their mean size (HSE06 by 0.31 eV and PBEsol by 0.29 eV), and by 1.1 at most, and had the right sign in 14 of the 14 of 0.2 eV or more. It missed 4 distances between lines of unlike elements by 0.34 eV on average, or 0.16% (HSE06 by 0.26 eV and PBEsol by 0.53 eV), and by 0.5 at most. That met our own marks. It had no case like this one, with such a species on this sort of substrate, so these values' errors may be larger. The scale of Ga is set in a metallic crystal, and carries over to other materials less well. On such scales r²SCAN's binding energies of gases were off from measurements by -0.1 to +0.1 eV for Sn, -1.2 to -0.3 eV for Ti, -1.1 to -0.3 eV for Cr, +0.3 to +0.4 eV for Fe and +0.2 to +0.9 eV for Co (at most 0.3%), and no other element was tested. A distance between such a line and another element's has that error too, and shifts between like compounds should be surer. On the molecules by which we chose the PAW files, r²SCAN's shifts differed on average from those of all-electron PySCF, whose whole core relaxes, by 0.04 eV for Ga (2%; 4 molecules; 0.29 eV in the final-state part alone), 0.09 eV for Cl (3%; 7 molecules; 0.03 eV in the final-state part alone), 0.05 eV for C (1%; 10 molecules; 0.03 eV in the final-state part alone), 0.03 eV for O (2%; 8 molecules; 0.05 eV in the final-state part alone) and 0.18 eV for Si (7%; 6 molecules; 0.11 eV in the final-state part alone). In tests on a few insulators and semiconductors, a line moved by 0.03 eV on average and 0.16 at most with the holes twice as far apart, at the same coverage (21 holes, in PBEsol); by 0.03 eV on average and 0.10 at most with a thicker slab (9 holes, in PBEsol); by 0.01 eV on average and 0.08 at most with a finer k-mesh (15 holes, in PBEsol); by 0.03 eV on average and 0.13 at most with a cutoff of 600 eV and exact projectors (9 holes, in r²SCAN). Between our thin slabs of one compound, the distance of the substrate's own lines from each other varies by up to about 0.4 eV (0.7 in SrTiO₃). No shift of a surface species from a free molecule was checked against measurements, and such a one also has the error of the face's vacuum level. The lines are for this coverage, and include the field of the species in the other cells. In three PBEsol tests outside metals, a quarter of the coverage moved a line by 0.14 to 0.37 eV, or 14 to 27% of the species' change to the vacuum level. A line also depends on its structure: bonds 0.02 Å shorter moved one molecule's Hf 4f by 0.22 eV.", "substrate": {"about": "Its own lines are of a hole on one atom near the clean slab's middle, which is only 4 Å under its outermost atoms, moved by their initial-state shifts to the mean of that element's atoms there.", "binding_energy_eV": {"Si 2p3/2": {"r²SCAN": 108.64, "HSE06": 108.69, "PBEsol": 108.4}, "O 1s": {"r²SCAN": 537.97, "HSE06": 537.95, "PBEsol": 537.94}}, "electronic_permittivity_in_the_slab's_middle_in_r²SCAN": 2.2, "change_of_the_vacuum_level_from_the_clean_face's_in_r²SCAN_eV": 0.08}, "lines": [{"line": "Ga 2p3/2", "atom": "Ga1", "which_is": "Ga in GaMe2Cl, bonded to 2 C and Cl, and to O of the surface", "atoms_like_it_with_itself": 1, "bond_lengths_ang": {"C": [1.94, 1.94], "Cl": [2.28], "surface O": [2.13]}, "height_over_the_clean_face's_outermost_heavy_atom_ang": 1.6, "binding_energy_eV": {"r²SCAN": 1123.14, "HSE06": 1123.17, "PBEsol": 1122.98}, "shifts": [{"from": "free GaMe2Cl's Ga bonded to 2 C and Cl", "eV": {"r²SCAN": -1.07, "HSE06": -1.07, "PBEsol": -1.1}, "initial-state_part_in_r²SCAN_eV": -0.37, "final-state_part_in_r²SCAN_eV": -0.7}], "in_r²SCAN": {"bader_charge_without_and_with_the_hole_e": [1.4, 1.69], "species'_gain_of_bader_electrons_with_the_hole": 0.12, "correction_for_the_hole's_images_already_included_eV": 2.23}}, {"line": "Cl 2p3/2", "atom": "Cl2", "which_is": "Cl in GaMe2Cl, bonded to Ga", "atoms_like_it_with_itself": 1, "bond_lengths_ang": {"Ga": [2.28]}, "hydrogen_bonds": ["accepted from O, 2.21 Å from the H", "accepted from O, 2.26 Å from the H"], "height_over_the_clean_face's_outermost_heavy_atom_ang": 1.6, "binding_energy_eV": {"r²SCAN": 204.29, "HSE06": 204.27, "PBEsol": 204.32}, "shifts": [{"from": "free GaMe2Cl's Cl bonded to Ga", "eV": {"r²SCAN": -0.55, "HSE06": -0.56, "PBEsol": -0.57}, "initial-state_part_in_r²SCAN_eV": 0.22, "final-state_part_in_r²SCAN_eV": -0.77}], "in_r²SCAN": {"bader_charge_without_and_with_the_hole_e": [-0.68, 0.06], "species'_gain_of_bader_electrons_with_the_hole": 0.11, "correction_for_the_hole's_images_already_included_eV": 2.22}}, {"line": "C 1s", "atom": "C3", "which_is": "C in GaMe2Cl, bonded to 3 H and Ga", "atoms_like_it_with_itself": 2, "bond_lengths_ang": {"H": [1.09, 1.09, 1.09], "Ga": [1.94]}, "height_over_the_clean_face's_outermost_heavy_atom_ang": 2.7, "binding_energy_eV": {"r²SCAN": 289.33, "HSE06": 289.34, "PBEsol": 289.4}, "shifts": [{"from": "free GaMe2Cl's C bonded to 3 H and Ga", "eV": {"r²SCAN": -0.9, "HSE06": -0.9, "PBEsol": -0.91}, "initial-state_part_in_r²SCAN_eV": -0.31, "final-state_part_in_r²SCAN_eV": -0.59}], "in_r²SCAN": {"bader_charge_without_and_with_the_hole_e": [-0.41, -1.22], "species'_gain_of_bader_electrons_with_the_hole": 0.07, "correction_for_the_hole's_images_already_included_eV": 2.32}}, {"line": "O 1s", "atom": "O4", "which_is": "surface O bonded to H and Si, and to Ga of the species", "atoms_like_it_with_itself": 1, "bond_lengths_ang": {"H": [0.98], "Si": [1.66], "species Ga": [2.13]}, "hydrogen_bonds": ["donated to O, 2.08 Å from the H"], "height_over_the_clean_face's_outermost_heavy_atom_ang": -0.3, "binding_energy_eV": {"r²SCAN": 539.13, "HSE06": 539.13, "PBEsol": 539.03}, "shifts": [{"from": "the substrate's own line", "eV": {"r²SCAN": 1.16, "HSE06": 1.18, "PBEsol": 1.09}, "initial-state_part_in_r²SCAN_eV": 1.11, "final-state_part_in_r²SCAN_eV": 0.05}], "in_r²SCAN": {"bader_charge_without_and_with_the_hole_e": [-1.49, -0.91], "correction_for_the_hole's_images_already_included_eV": 2.06}}], "agreement_of_the_functionals": {"shifts_whose_sign_they_agree_on": 4, "shifts_whose_sign_they_disagree_on": 0, "their_mean_span": "0.04 eV, or 4% of the shifts' mean size"}, "clean_face's_top_atoms'_binding_energies_in_r²SCAN_eV": ["O bonded to H and Si, 0.3 Å deep: 538.52", "O bonded to 2 Si, 1.3 Å deep: 538.13", "O bonded to 2 Si, 1.9 Å deep: 538.04", "O bonded to 2 Si, 2.9 Å deep: 537.98"], "structure": {"about": "In Å, with z along the outward normal. The atoms with lines are numbered, and the rest of the species and the slab's nearest atoms follow.", "cell_ang": [[12.857, 0.0, 0.0], [-2.052, 12.692, 0.0], [0.0, 0.0, 22.0]], "atoms": ["Ga1 0.00 0.00 0.00", "Cl2 -1.28 1.88 -0.03", "C3 1.56 0.37 1.09", "O4 0.95 0.30 -1.88", "H 2.03 1.31 0.78", "H 1.28 0.47 2.14", "H 2.30 -0.43 1.01", "C -1.10 -1.57 -0.32", "H -0.50 -2.37 -0.76", "H -1.94 -1.34 -0.97", "H -1.49 -1.93 0.63", "H 1.89 0.51 -1.71", "Si 0.63 -0.27 -3.41", "H -2.68 3.08 -1.25", "H 0.02 3.35 -1.16", "O -3.47 -0.80 -2.94", "O 1.45 -1.63 -3.59", "O 1.13 0.85 -4.46", "O -0.93 -0.60 -3.57", "O 0.29 -3.97 -2.93", "O 3.96 0.64 -1.65", "O -3.03 3.63 -1.97", "O 0.69 3.97 -1.48", "H 4.36 -0.21 -1.45", "Si -2.41 0.00 -3.87", "O 3.11 2.28 -3.40", "H -4.64 -3.34 -1.39", "O -5.07 -2.51 -1.60", "Si 1.92 2.27 -4.49", "Si -0.97 -4.97 -3.02", "Si -4.73 -1.81 -3.03", "O -1.32 -5.70 -1.61"]}, "run_times": ["the ground state of a slab in VASP, in PBEsol and then r²SCAN and then HSE06, with its answer to a field (122 atoms): 1,905 s on 16 vCPUs (AMD EPYC).", "a core hole of a slab in VASP, in PBEsol and then r²SCAN and then HSE06, 4 runs (122 atoms): 651 to 1,037 s each on 16 vCPUs (AMD EPYC)."]}